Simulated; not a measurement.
{"formula": "K2Ca(CO3)2", "space_group": "R-3m", "property": "relaxed structure and ground state", "method": {"name": "MS2", "program": "VASP 6.6.1", "in_general": "The crystal is relaxed with density functional theory in VASP, a plane-wave PAW code, using MS2, a meta-GGA functional, with spin. DFT starts from a learned potential's guess (PET-MAD or PET-OMat) where that lies near the starting structure, and from the starting structure too where the guess goes far. A few collinear magnetic orders are tried wherever a moment survives, and the relaxation keeps the starting symmetry unless such an order lowers it. All this is at 0 K, for perfectly ordered crystals, without zero-point energy, spin–orbit coupling, a Hubbard U or long-range dispersion forces. VASP gives the energies, forces and stresses, and our own optimiser moves the atoms and the cell, with the stress corrected for the finite cutoff. In our tests, runs on one structure settled in states up to 0.17 eV per atom apart, and volumes were up to 8% too small."}, "structure": {"cell": {"a": 5.379, "c": 18.162}, "sites": [["K", "6c", 0, 0, 0.2088], ["Ca", "3a", 0, 0, 0], ["C", "6c", 0, 0, 0.4122], ["O", "18h", 0.1383, 0.8617, 0.5873]], "relaxed_in": "MS2", "starting_structure": "a measured one from the Crystallography Open Database", "before_relaxation": {"space_group": "R-3m", "cell": {"a": 5.382, "c": 18.156}, "sites": [["K", "6c", 0, 0, 0.2093], ["Ca", "3a", 0, 0, 0], ["C", "6c", 0, 0, 0.4117], ["O", "18h", 0.1378, 0.8622, 0.5875]]}}, "values": {"volume_Å3_per_atom": 13.79, "density_g_per_cm3": 2.61, "formation_energy_eV_per_atom": -2.046, "band_gap_eV": 4.86, "least_direct_gap_eV": 4.86, "magnetic_order": "none"}, "measured": ["Measured at an unlisted temperature: a = 5.382 Å and c = 18.156 Å (Effenberger and Langhof, Acta Crystallographica C, 1984; COD 9016684). The relaxed volume is 0.1% smaller. In the measured cell, the relaxed fractional coordinates put every atom within 0.01 Å of its measured place."], "notes_on_the_results": {"notes": ["Relaxed K₂Ca(CO₃)₂: space group R-3m, 11 atoms in the primitive cell, 13.79 Å³ per atom, 2.61 g/cm³", "Neighbours: K has 9 O (6 at 2.82 and 3 at 2.97 Å). Ca has 6 O at 2.32 Å [CaO₆ octahedron, angles 85 to 95°]. C has 3 O at 1.29 Å. O has 1 C at 1.29 Å, 1 Ca at 2.32 Å and 3 K (2 at 2.82 and 1 at 2.97 Å). The shortest K–C distance is 3.21 Å, K–K 3.46 Å and K–Ca 3.79 Å.", "Formation energy: −2.046 eV per atom, from bcc K (space group Im-3m), fcc Ca (space group Fm-3m), graphite (space group P6_3/mmc) and O₂ molecules.", "Magnetism: no moments survive from a start with parallel spins.", "Band gap (MS2): 4.86 eV, direct, at Γ."]}, "run_times": {"this_calculation": ["VASP, MS2 single point, 2 runs (11 atoms): 75 s (36 k-points, spin-polarised, light settings) and 2.0 min (196 k-points) on 4 vCPUs (Intel Xeon).", "The learned potential PET-OMat, finite-difference Hessian to precondition DFT's relaxation (11 atoms): 12 s on 4 vCPUs (Intel Xeon).", "VASP, MS2 relaxation (11 atoms, 36 k-points, 3 steps): 2.5 min on 4 vCPUs (Intel Xeon).", "VASP, MS2 single point with band energies (11 atoms, 108 k-points, bands at 73 k-points): 4.7 min on 4 vCPUs (Intel Xeon).", "Together these used 42 vCPU-minutes."]}}